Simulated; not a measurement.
{"formula": "BaZnB2O5", "space_group": "C2", "property": "electronic permittivity and Born charges", "method": {"name": "HSE06 perturbation theory, with the ions held, on the structure from r²SCAN", "program": "dft", "known_error": "In our tests of HSE06 on 19 crystals without moments, the electronic permittivity was typically 2% from the measured one, and at worst 35% too low."}, "notes": ["The indices and the reflectance, at normal incidence, hold well below the gap and above the vibrations, and the polarisability is by Clausius and Mossotti's relation. A single permittivity is a mean over directions, and the single index and the reflectance follow from the mean electronic permittivity. The principal indices are listed lowest first, and the birefringence is their spread.", "Tensors have x along a and y in the plane of a and b, and a Born tensor is that of the atom at its site's listed position, with a row for each direction of the field. An element's sites are numbered in the structure's order.", "The structure's stability wasn't tested in HSE06.", "The remaining notes are on the crystal's structure and ground state.", "The gap in r²SCAN is typically 20 to 30% too narrow, by our tests."], "structure": {"cell": {"a": 6.281, "b": 9.171, "c": 4.164, "beta": 99}, "sites": [["Ba", "2a", 0, 0, 0], ["Zn", "2b", 0, 0.4027, 0.5], ["B", "4c", 0.1725, 0.6915, 0.3748], ["O", "2b", 0, 0.7593, 0.5], ["O", "4c", 0.1999, 0.2776, 0.7821], ["O", "4c", 0.2122, 0.5465, 0.4103]], "relaxed_in": "r²SCAN", "starting_structure": "a calculated one, made by putting other elements into a structure from the Materials Project or the Crystallography Open Database and relaxing it with the learned potential PET-OMat"}, "values": {"electronic_permittivity": 2.77, "refractive_index": 1.66, "principal_refractive_indices": [1.592, 1.69, 1.707], "birefringence": 0.115, "reflectance_below_the_gap": 0.062, "electronic_polarisability_Å3_per_formula_unit": 10.5, "electronic_permittivity_tensor": [[2.84, 0, -0.08], [0, 2.91, 0], [-0.08, 0, 2.55]], "born_charges_e": [{"site": "Ba", "mean": 2.65, "tensor": [[2.6, 0, -0.12], [0, 2.54, 0], [-0.08, 0, 2.8]]}, {"site": "Zn", "mean": 2.04, "tensor": [[2.27, 0, 0.35], [0, 2.4, 0], [0.17, 0, 1.45]]}, {"site": "B", "mean": 2.04, "tensor": [[2.34, -0.16, -0.94], [-0.04, 2.75, -0.49], [-0.74, -0.29, 1.03]]}, {"site": "O1", "mean": -1.67, "tensor": [[-2.44, 0, 0.92], [0, -1.46, 0], [0.73, 0, -1.12]]}, {"site": "O2", "mean": -1.77, "tensor": [[-1.9, 0.36, 0.17], [0.4, -2.07, -0.23], [0.1, -0.15, -1.32]]}, {"site": "O3", "mean": -1.78, "tensor": [[-1.65, 0.05, 0.19], [0.1, -2.42, 0.29], [0.23, 0.2, -1.27]]}]}, "ground_state": {"method": "r²SCAN", "program": "dft", "energy_above_hull_meV_per_atom": 9, "magnetic_order": "none"}, "run_times": {"this_property": ["HSE06 single point (9 atoms, 24 k-points): 8 s on 16 vCPUs (AMD EPYC).", "HSE06 DFPT permittivity and Born charges with their ground state (9 atoms, 24 k-points, further k-points of its own for the field's response): 22 s on 16 vCPUs (AMD EPYC).", "Together these used 8.0 vCPU-minutes."]}}